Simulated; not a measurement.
{"formula": "SmTb2YN4", "space_group": "P2/m", "property": "relaxed structure and formation energy", "method": {"name": "r²SCAN", "program": "our DFT code", "known_error": "On compounds of trivalent lanthanides with 4f in the core in our tests, it missed measured volumes by 1.5% and five formation enthalpies by 0.1 eV per atom on average. Its competing phases and elements may have used any of our builds. Put on one zero, their energies agreed within 0.13 meV per atom in nine of ten, but about one magnetic run in fifty ended in another state."}, "notes": ["A learned potential took the relaxation's first steps, and DFT finished it. No distortion of lower symmetry was looked for, except any that an order of spins or orbitals brings, so the crystal may be unstable against one.", "The hull is built from a list of measured and predicted phases of these elements, in the same method. Most of those were relaxed by a learned potential and then loosely by DFT, which in a few left the potential's cell as it was.", "A label such as Tb1 counts that element's sites, in the structure's order.", "Our list of phases has no other structure of this formula, so none was compared.", "Sm and Tb are calculated as trivalent, with their 4f electrons held in the core, so those moments and levels are left out. Their PAW files are pslibrary's, regenerated with an added f projector that was set by agreement with VASP.", "Holding 4f in the core leaves false steps in formation energy from one lanthanide to the next. The energy above the hull mostly cancels these steps. A frozen 4f shell overstates the lanthanides' contraction. In our r²SCAN tests against measured cells, insulators' volumes were typically 2% too large with Pr or Nd and 1 to 2% too small with Dy to Tm, against 0.5% too large with Y, La or Lu. Sm's empty 4f level may really lie below the conduction band, and narrow the gap."], "caution": "Some of these results are doubtful; see the notes after them.", "values": {"formation_energy_eV_per_atom": -1.888, "energy_above_hull_meV_per_atom": 7, "band_gap_eV": 0.32, "gap_is_direct": true, "least_direct_gap_eV": 0.32, "density_g_per_cm3": 8.38, "volume_Å3_per_atom": 15.18, "magnetic_order_without_4f_moments": "none", "dimensions_of_bonding": 3, "is_polar": false, "nearest_neighbours_Å": {"Tb–N": 2.46, "Y–N": 2.47, "Sm–N": 2.49}, "neighbours": {"Sm": "6 N at 2.49 Å, 2 Sm at 3.50 Å, 6 Tb at 3.50 Å and 4 Y at 3.50 Å [SmN₆ octahedron]", "Tb1": "6 N at 2.48 Å, 6 Tb at 3.50 Å, 4 Sm at 3.50 Å and 2 Y at 3.50 Å [TbN₆ octahedron]", "Tb2": "6 N at 2.46 Å, 6 Tb at 3.50 Å, 4 Y at 3.50 Å and 2 Sm at 3.50 Å [TbN₆ octahedron]", "Y": "6 N at 2.47 Å, 2 Y at 3.50 Å, 6 Tb at 3.50 Å and 4 Sm at 3.50 Å [YN₆ octahedron]", "N1": "3 Tb (1 at 2.46 and 2 at 2.48 Å), 2 Y at 2.47 Å and 1 Sm at 2.49 Å", "N2": "3 Tb (2 at 2.46 and 1 at 2.48 Å), 1 Y at 2.47 Å and 2 Sm at 2.49 Å"}, "lowest_mixture_of_other_formulas": [{"formula": "Tb5YN6", "space_group": "C2/m", "share_of_atoms": 0.562, "formation_energy_eV_per_atom": -1.942, "structure_is_from": "Alexandria"}, {"formula": "SmN", "space_group": "Fm-3m", "share_of_atoms": 0.25, "formation_energy_eV_per_atom": -1.745, "structure_is_from": "the Materials Project"}, {"formula": "TbY5N6", "space_group": "C2/m", "share_of_atoms": 0.188, "formation_energy_eV_per_atom": -1.955, "structure_is_from": "Alexandria"}], "energy_above_that_mixture_meV_per_atom": 7}, "structure": {"cell": {"a": 6.065, "b": 3.501, "c": 6.065, "beta": 109.47}, "sites": [["Sm", "1a", 0, 0, 0], ["Tb", "1e", 0.5, 0.5, 0], ["Tb", "1g", 0.5, 0, 0.5], ["Y", "1f", 0, 0.5, 0.5], ["N", "2m", 0.2511, 0, 0.7475], ["N", "2n", 0.2534, 0.5, 0.2541]], "relaxed_in": "r²SCAN", "before_relaxation": {"source": "a calculated one from the Alexandria database", "space_group": "P2/m", "cell": {"a": 6.09, "b": 3.517, "c": 6.09, "beta": 109.44}, "sites": [["Sm", "1a", 0, 0, 0], ["Tb", "1e", 0.5, 0.5, 0], ["Tb", "1g", 0.5, 0, 0.5], ["Y", "1f", 0, 0.5, 0.5], ["N", "2m", 0.2515, 0, 0.7477], ["N", "2n", 0.2537, 0.5, 0.2538]]}}, "notes_on_the_results": {"notes": ["With a gap as narrow as this crystal's, r²SCAN can put the wrong valley lowest, as it does in Ge.", "Through its 6 N, Sm shares edges with 2 Sm, 6 Tb and 4 Y, and corners with 6 Tb. Through its 6 N, Tb1 shares edges with 4 Sm, 6 Tb and 2 Y, and corners with 6 Y. Through its 6 N, Tb2 shares edges with 2 Sm, 6 Tb and 4 Y, and corners with 6 Sm. Through its 6 N, Y shares edges with 4 Sm, 6 Tb and 2 Y, and corners with 6 Tb.", "The formation energy is relative to rhombohedral Sm, hcp Tb (taken without spin, though weak 5d moments would lower that metal by about 20 meV per atom in r²SCAN with 4f frozen), hcp Y (ferromagnetic in r²SCAN, unlike the real metal; the moments lower that metal by about 40 meV per Y atom) and N₂ molecules.", "No moments survive from a start with parallel spins.", "The band gap is direct, at Γ. The conduction bands are as low at the zone-boundary point k = (0.5, 0.5, −0.5), to within 0.01 eV. Here k is in the reciprocal axes of the conventional cell.", "In r²SCAN, a gap as narrow as this crystal's is often half the real one, or less."]}, "run_times": {"relaxation_and_ground_state": ["The learned potential PET-OMat, first guess at the structure, which DFT may not use (8 atoms): 12 s on 4 vCPUs (AMD EPYC).", "Our DFT code, r²SCAN single point, 5 runs (8 atoms): from 8 s (96 k-points, spin-polarised, light settings) to 18 s (324 k-points) on 4 vCPUs (Intel Xeon), summing to 64 s.", "Our DFT code, r²SCAN relaxation (8 atoms, 144 k-points, 6 steps): 13 s on 4 vCPUs (Intel Xeon).", "Our DFT code, r²SCAN single point with band energies (8 atoms, 225 k-points, bands at 311 k-points): 13 s on 16 vCPUs (Intel Xeon).", "Our DFT code, r²SCAN single point with band energies (8 atoms, 225 k-points, bands at 23 k-points): 18 s on 4 vCPUs (Intel Xeon).", "Together these used 11 vCPU-minutes."]}}